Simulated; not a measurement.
{"formula": "RbKZnSn", "space_group": "P2_1/m", "property": "electric field gradients and quadrupole couplings", "method": {"name": "r²SCAN", "program": "dft", "known_error": "In our tests on 74 crystals, 83 quadrupole couplings of various elements lay typically 10% from the measured ones, and within 25% four times in five, though small ones can be far off."}, "notes": ["The gradients are for atoms at rest. Vzz is the tensor's principal value of largest size. A coupling is the size of eQVzz/h, for the isotope's tabulated quadrupole moment Q (Stone, IAEA, INDC(NDS)-0833, 2021).", "Spin–orbit coupling is left out, which can move the gradients at and beside Sn. In our tests it moved some heavy elements' by next to nothing, and Bi's in Bi₂Se₃ by over half."], "caution": "Some of these results are doubtful; see the notes after them.", "values": {"sites": {"Rb": {"Vzz_1e21_V_per_m2": -2.66, "asymmetry": 0.0, "isotope": "87Rb", "quadrupole_coupling_size_MHz": 8.58, "highest_NQR_line_MHz": 4.29}, "K": {"Vzz_1e21_V_per_m2": 0.72, "asymmetry": 0.71, "isotope": "39K", "quadrupole_coupling_size_MHz": 1.04, "highest_NQR_line_MHz": 0.565}, "Zn": {"Vzz_1e21_V_per_m2": -12.9, "asymmetry": 0.27, "Vzz_axis": "towards a neighbouring Sn", "isotope": "67Zn", "quadrupole_coupling_size_MHz": 38.2, "highest_NQR_line_MHz": 11.3}, "Sn": {"Vzz_1e21_V_per_m2": -1.98, "asymmetry": 0.95}}}, "structure": {"cell": {"a": 6.682, "b": 6.474, "c": 7.239, "beta": 107.27}, "sites": [["Rb", "2e", 0.4608, 0.25, 0.8252], ["K", "2e", 0.8074, 0.25, 0.4991], ["Zn", "2a", 0, 0, 0], ["Sn", "2e", 0.2255, 0.25, 0.2565]], "relaxed_in": "r²SCAN", "starting_structure": "a calculated one from the Open Quantum Materials Database"}, "ground_state": {"method": "r²SCAN", "program": "dft", "energy_above_hull_meV_per_atom": 0, "magnetic_order": "none"}, "notes_on_the_results": {"notes": ["Where the asymmetry is near 1, Vzz's sign and axis say little.", "The remaining notes are on the crystal's structure and ground state.", "At its size, the gap in r²SCAN is typically 20 to 40% too narrow, by our tests, and can be under half the real one."]}, "run_times": {"this_property": ["r²SCAN single point with electric field gradients (8 atoms, 150 k-points): 23 s on 4 vCPUs (Intel Xeon)."]}}